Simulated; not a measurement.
{"formula": "MgGeO3", "space_group": "Pbca", "property": "point defect", "of": {"defect": "Li on Mg's site", "site": ["Mg", "8c", 0.1583, 0.1222, 0.5115]}, "method": {"name": "HSE06 supercell at one k-point, with the atoms held where r²SCAN left them after a search in PBEsol, and corrected for its size", "program": "VASP 6.6.1, with our DFT code for the band gap and the permittivities, and pydefect 0.10.1 for the correction", "known_error": "Only two deep acceptors' levels were checked, which were 0.06 and 0.13 eV deeper than measured; it binds localised holes less deeply than our study in r²SCAN, by up to 2 eV in the widest gaps."}, "notes": ["Charges from +1 to −1 were calculated, in a supercell of 160 atoms whose images lie 10.4 Å apart. There, at one mean-value k-point, away from Γ, VASP relaxed nine defect structures with PBEsol, and then, with r²SCAN, the best at each charge that the defect held. A relaxation stops, often at its first step in the second functional, once it is predicted to gain under 4 meV more in the first or 8 meV in the second, and that gain is counted. One that runs out of steps may have up to 50 meV left. The size correction (after Kumagai and Oba) uses a static permittivity of 7.6 to 8.0 by axis. Of two sites it is on the one that is lowest at a charge of −1, by 0.31 eV in PBEsol. Its other charges were started only there, and on another site its levels may differ.", "Only the nearest neighbours are listed, so longer bonds may be left out.", "The remaining notes are on the crystal's structure and ground state.", "A real form can lie above another if it is made at high pressure or temperature. DFT can also misrank two forms, as r²SCAN puts rutile above anatase, and hcp Co above bcc.", "The gap in r²SCAN is typically 20 to 30% too narrow, by our tests."], "caution": "Some of these results are doubtful; see the notes after them.", "values": {"host_band_gap_eV": 4.99, "stable_charges": [0, -1], "further_charges_may_be_stable": true, "transition_levels": [{"charges": "0/-1", "above_valence_band_eV": 1.14, "below_conduction_band_eV": 3.86}]}, "structure": {"cell": {"a": 5.344, "b": 18.852, "c": 8.947}, "sites": [["Mg", "8c", 0.1506, 0.1233, 0.1569], ["Mg", "8c", 0.1583, 0.1222, 0.5115], ["Ge", "8c", 0.0406, 0.7293, 0.6547], ["Ge", "8c", 0.1939, 0.0278, 0.8398], ["O", "8c", 0.0195, 0.6791, 0.1596], ["O", "8c", 0.0335, 0.6871, 0.4853], ["O", "8c", 0.1283, 0.5557, 0.678], ["O", "8c", 0.1616, 0.1931, 0.7085], ["O", "8c", 0.1696, 0.5696, 0.988], ["O", "8c", 0.184, 0.5647, 0.3379]], "relaxed_in": "r²SCAN", "starting_structure": "a calculated one from the Materials Project"}, "ground_state": {"method": "r²SCAN", "program": "our DFT code", "energy_above_hull_meV_per_atom": 6, "magnetic_order": "none"}, "notes_on_the_results": {"notes": ["VASP then ran HSE06 on two of the defect's structures and on the perfect cell, with the atoms held. Those are the states that were stable in r²SCAN or might become so, and the hybrid hasn't tested any other charge. The valence-band top is the perfect cell's highest level, moved by r²SCAN's step from its k-point to the true top, and the gap of 5.0 eV is HSE06's by our DFT code.", "As the Fermi level rises through the gap, the defect's charge goes from 0 to −1. (0/−1) lies 1.14 eV above the valence-band top and 3.86 eV below the conduction-band bottom. No positive state was found to be stable in the gap (but no starting structure put a second hole into the first one's distortion).", "Counting from the valence-band top, the study from r²SCAN's energies, in the same gap, has (0/−1) at 1.79 eV. That study's energy at a charge of 0 isn't plain r²SCAN's, whose self-interaction tends to spread a carrier. The trapped hole's energy is taken from its orbital, as calculated in the same structure without that carrier.", "At a charge of −1, it has 6 O at 2.03 to 2.32 Å, where Mg had 6 O at 2.01 to 2.26 Å. At a charge of 0, with one unpaired electron and 79% of the atoms' spin on one O, it has 6 O at 1.95 to 2.37 Å, where Mg had 6 O at 2.01 to 2.26 Å.", "With self-interaction taken out, the study in r²SCAN traps a hole 1.79 eV from the valence-band top, at a charge of 0. Methods can differ by half an eV or more on such a carrier, even on one structure.", "HSE06 often makes so wide a gap too narrow, by a few tenths of an eV or, in the widest, by over 2 eV, so levels may lie further from one edge or both than is given, and one just inside the true gap may be missed.", "The remaining notes are on the crystal's structure and ground state.", "The crystal lies 6 meV per atom above another structure of this formula, a measured one (COD 9000963) in space group C2/c."]}, "run_times": {"this_property": ["Our DFT code, r²SCAN single point (80 atoms, 12 k-points): 13 s on 16 vCPUs (AMD EPYC).", "Our DFT code, HSE06 single point (80 atoms, 8 k-points): 3.9 min on 32 vCPUs (AMD EPYC).", "Our DFT code, r²SCAN single point with band energies (80 atoms, 24 k-points, bands at 4 k-points): 32 s on 16 vCPUs (AMD EPYC).", "Our DFT code, r²SCAN DFPT Γ-point phonons, permittivity and Born charges with their ground state (80 atoms, 12 k-points, further k-points of its own for the field's response): 18 min on 16 vCPUs (Intel Xeon).", "pydefect, finite-size charge corrections, 19 runs: 2 to 3 s each on 4 vCPUs, summing to 53 s.", "Its runs, timed or not, include those on the perfect crystal, and the semilocal search for the defect's structures."]}}